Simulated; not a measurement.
{"material": "YIr2", "space_group": "Fd-3m (227)", "method": "Plane-wave PAW DFT in our DFT code, on a perfect, fully ordered crystal, which may really be disordered, or stable only at another pressure or temperature. The main method, r²SCAN, relaxed it at 0 K within its space group, and searched its primitive cell for a lower electronic or magnetic state. Its Fermi surface is in r²SCAN, PBEsol, LAK (the meta-GGA of Lebeda, Aschebrock and Kümmel), HSE06 and r²SCAN with spin–orbit coupling, all from that structure and any moments, with no further search. Spin–orbit coupling is left out unless it's named. The interpolated bands were cut into sheets at a row of energies, for a thermal mean at 295 K, and Chambers's formula was summed over the electrons' semiclassical orbits on them, without magnetic breakdown. Except in any section on phonons, the scattering isn't calculated. Every state is assumed to have either the same mean free path λ or the same relaxation time, whose size then cancels from the weak-field Hall coefficient. In r²SCAN, PBEsol, LAK and HSE06 the sheets are the program's coarser ones, since the run with the usual ones failed. The Hall tensors for assumed scattering in r²SCAN, PBEsol, LAK, HSE06 and r²SCAN with spin–orbit coupling, at 295 K, and any bands' parts of them, come instead from further runs, in which our own code summed the weak-field limit of Chambers's formula over the sheets' triangles, with no orbits. Those sheets were cut at the usual accuracy. In r²SCAN with spin–orbit coupling that sum took a denser row of energies, since its terms change sharply with energy.", "definitions": "The Hall tensor R is that of E = (R B) × J, and is negative for electrons. Its mean is a third of its trace. The Hall density is 1/|eR|, from that mean, and counts the carriers only for a single round pocket. ρλ is the resistivity times an equal path, and its mean is that of the mean conductivity. The Hall mobility is the size of the mean R over the mean resistivity, so in an anisotropic metal it mixes directions. It's left out where the anisotropy is extreme, or puts it above the mobility for every choice of axes. The ballistic conductance is per area of the named plane. x lies along a, y in the plane of a and b, and z at right angles to both.", "tests": "Our tests, as shares of a Hall tensor's largest component (or of 0.5e-10 m³/C, if that is more), for assumed scattering: in the main method, finer meshes and sheets moved about 4,000 metals' tensors at 0 K by a median 0.3%, about one in 100 by over 10%, and the worst by 56%. Our own sum over the triangles stands in for the orbits where the usual sheets failed, where ρλ differs over tenfold between directions, or where the tensors at 0 and 295 K lie very far apart. In PBEsol, VASP with BoltzTraP2 repeated 131 cells of up to 8 atoms within a median 2.5% for equal paths and 5% for equal times, though a tenth were over about 20% off, and the worst 73%. The finer settings moved the mean transverse magnetoresistance at 100 T nm by a median 0.3% of itself and up to 20%, where it's over 0.001%. HSE06's k-mesh is twice as coarse as the others', and neither it nor the phonons' meshes were tested.", "lab_check": "Our Hall coefficients missed their lab check, which was fixed beforehand for equal paths. In 15 nonmagnetic compounds at room temperature, two of them silicides and none an aluminide, the main method's differed from the measured ones by a median 59%, with one sign wrong, and 5 of 14 elements' signs were wrong too. For equal times the compounds' differed by 57%, with no sign wrong. With the phonons' own scattering they differed by 39%, with no sign wrong, in the 14 that gave a value. Most of the measurements are of films or were read off figures, and three doubtful ones were left out. Other studies of three of our worst misses, which we looked for only afterwards, differ from those used by up to tenfold and lie nearer to ours, so these figures may overstate our errors up to twofold.", "series": ["The Ir–Y system: Hall coefficients", "Crystals in Fd-3m with 4 Ir and 2 X in the primitive cell: Hall coefficients", "Crystals in Fd-3m with 2 Y and 4 X in the primitive cell: Hall coefficients"], "doubts": ["Some of these results are doubtful; see the notes after them."], "with_the_phonons'_scattering": "Its phonons weren't calculated, so its stability is unchecked too.", "Hall_coefficient_at_295_K_for_assumed_scattering_1e-10_m3_C": {"r²SCAN": {"equal_mean_free_paths": 6.39, "equal_relaxation_times": -1.24}, "PBEsol": {"equal_mean_free_paths": 5.42, "equal_relaxation_times": -3.14}, "LAK": {"equal_mean_free_paths": 6.21, "equal_relaxation_times": -2.27}, "HSE06": {"equal_mean_free_paths": 6.19, "equal_relaxation_times": -2.12}, "r²SCAN with spin–orbit coupling": {"equal_mean_free_paths": -0.202, "equal_relaxation_times": -15.9}}, "its_mean_for_equal_paths": {"sign": "The methods disagree on its sign.", "range_across_methods_1e-10_m3_C": 6.59, "as_percent_of_their_mean_size": 140.0, "equal_times_give_the_opposite_sign_in": ["r²SCAN", "PBEsol", "LAK", "HSE06"]}, "from_that_mean": {"r²SCAN with spin–orbit coupling": {"sign": "as of electrons", "Hall_density_1e22_per_cm3": 31.0, "Hall_density_per_atom": 5.53, "Hall_mobility_for_each_nm_of_path_cm2_V_s": 0.0685}}, "by_band_in_r²SCAN_for_equal_paths": {"about": "The bands near the Fermi level, upwards in energy, but for those with next to no part. Two that a screw axis sticks together on a face of the zone count as one.", "bands": [{"percent_of_the_conductivity": 14.5, "part_of_the_mean_Hall_coefficient_1e-10_m3_C": 7.58}, {"percent_of_the_conductivity": 45.4, "part_of_the_mean_Hall_coefficient_1e-10_m3_C": 6.84}, {"percent_of_the_conductivity": 39.2, "part_of_the_mean_Hall_coefficient_1e-10_m3_C": -7.67}, {"percent_of_the_conductivity": 0.8, "part_of_the_mean_Hall_coefficient_1e-10_m3_C": -0.36}]}, "magnetoresistance": {"about": "The rise of the resistivity in a field, in % and to no finer than 0.001, for equal paths. It depends only on the field times the path. A mean is over fields and currents along x, y and z. These values have no lab check.", "transverse_mean": {"r²SCAN": {"100 T nm": 4.7, "1000 T nm": 92.0}, "PBEsol": {"100 T nm": 4.8, "1000 T nm": 94.0}, "LAK": {"100 T nm": 4.5, "1000 T nm": 95.0}, "HSE06": {"100 T nm": 4.6, "1000 T nm": 90.0}, "r²SCAN with spin–orbit coupling": {"100 T nm": 2.3, "1000 T nm": 62.0}}, "longitudinal_mean": {"r²SCAN": {"100 T nm": 1.3, "1000 T nm": 18.0}, "PBEsol": {"100 T nm": 1.3, "1000 T nm": 17.0}, "LAK": {"100 T nm": 1.3, "1000 T nm": 19.0}, "HSE06": {"100 T nm": 1.2, "1000 T nm": 18.0}, "r²SCAN with spin–orbit coupling": {"100 T nm": 0.65, "1000 T nm": 11.0}}}, "Fermi_surface": {"r²SCAN": {"rho_lambda_1e-16_ohm_m2": 24.9, "mean_speed_1e5_m_s": 3.32, "ballistic_conductance_1e15_S_m2": {"(001)": 0.311, "(110)": 0.294, "(111)": 0.295}}, "PBEsol": {"rho_lambda_1e-16_ohm_m2": 24.9, "mean_speed_1e5_m_s": 3.15, "ballistic_conductance_1e15_S_m2": {"(001)": 0.31, "(110)": 0.295, "(111)": 0.295}}, "LAK": {"rho_lambda_1e-16_ohm_m2": 25.1, "mean_speed_1e5_m_s": 3.12, "ballistic_conductance_1e15_S_m2": {"(001)": 0.309, "(110)": 0.292, "(111)": 0.294}}, "HSE06": {"rho_lambda_1e-16_ohm_m2": 24.5, "mean_speed_1e5_m_s": 4.11, "ballistic_conductance_1e15_S_m2": {"(001)": 0.314, "(110)": 0.299, "(111)": 0.3}}, "r²SCAN with spin–orbit coupling": {"rho_lambda_1e-16_ohm_m2": 29.4, "mean_speed_1e5_m_s": 2.44, "ballistic_conductance_1e15_S_m2": {"(001)": 0.258, "(110)": 0.253, "(111)": 0.253}}}, "at_0_K": {"Hall_coefficient_1e-10_m3_C": {"r²SCAN": {"equal_mean_free_paths": 12.6, "equal_relaxation_times": 2.46}}, "largest_change_of_a_component_with_finer_meshes_and_sheets_in_r²SCAN": {"equal_mean_free_paths": {"1e-10_m3_C": 0.025, "percent_of_the_largest_component": 0.2}, "equal_relaxation_times": {"1e-10_m3_C": 0.015, "percent_of_the_largest_component": 0.6}}}, "copper_calculated_likewise": {"Hall_coefficient_at_295_K_1e-10_m3_C": {"with_the_phonons'_scattering": {"r²SCAN": -0.399, "PBEsol": -0.389, "RPBE": -0.477}, "equal_mean_free_paths": {"r²SCAN": -0.357, "PBEsol": -0.358, "LAK": -0.35, "HSE06": -0.375}, "equal_relaxation_times": {"r²SCAN": -0.452, "PBEsol": -0.453, "LAK": -0.444, "HSE06": -0.472}}, "transverse_magnetoresistance_at_100_T_nm_percent": {"r²SCAN": 0.027, "PBEsol": 0.027, "LAK": 0.027, "HSE06": 0.028}}, "structure_in_r²SCAN": {"conventional_cell": {"lengths_A": [7.5397, 7.5397, 7.5397], "angles_deg": [90.0, 90.0, 90.0]}, "primitive_vectors_A": [[0.0, 3.7698, 3.7698], [3.7698, 0.0, 3.7698], [3.7698, 3.7698, 0.0]], "fractional_sites": [["Y", 0.75, 0.75, 0.75], ["Y", 0.5, 0.5, 0.5], ["Ir", 0.125, 0.125, 0.125], ["Ir", 0.125, 0.125, 0.625], ["Ir", 0.125, 0.625, 0.125], ["Ir", 0.625, 0.125, 0.125]]}, "notes_on_the_results": {"doubts": ["In HSE06 the program warned of a possible lower state, with a gap or unpaired spins, though true metals can get that warning too. None was searched for.", "The mean Hall coefficient's sign depends on the scattering: r²SCAN's for equal paths is the opposite of that for equal times, and so may be wrong."]}, "run_times": ["r²SCAN relaxation of the crystal, with a search for lower electronic states, in our DFT code (6 atoms): 732 s on 32 vCPUs (Intel Xeon).", "r²SCAN Fermi sheets at 295 K, with their orbits in a magnetic field, in our DFT code, in which at least one calculation stopped for want of memory: 54 s on 16 vCPUs (AMD EPYC).", "r²SCAN Fermi sheets at 295 K, with their orbits in a magnetic field, in our DFT code (6 atoms): 95 s on 16 vCPUs (Intel Xeon).", "r²SCAN Fermi sheets at 0 K, with their orbits in a magnetic field, in our DFT code, 2 runs (6 atoms): 51 to 54 s each on 16 vCPUs (Intel Xeon).", "PBEsol Fermi sheets at 295 K, with their orbits in a magnetic field, in our DFT code, in which at least one calculation stopped for want of memory: 26 s on 16 vCPUs (AMD EPYC).", "PBEsol Fermi sheets at 295 K, with their orbits in a magnetic field, in our DFT code (6 atoms): 50 s on 16 vCPUs (Intel Xeon).", "LAK Fermi sheets at 295 K, with their orbits in a magnetic field, in our DFT code, in which at least one calculation stopped for want of memory: 84 s on 16 vCPUs (Intel Xeon).", "LAK Fermi sheets at 295 K, with their orbits in a magnetic field, in our DFT code (6 atoms): 50 s on 16 vCPUs (Intel Xeon).", "HSE06 Fermi sheets at 295 K, with their orbits in a magnetic field, in our DFT code, in which at least one calculation stopped for want of memory: 118 s on 16 vCPUs (Intel Xeon).", "HSE06 Fermi sheets at 295 K, with their orbits in a magnetic field, in our DFT code (6 atoms): 51 s on 16 vCPUs (AMD EPYC).", "r²SCAN with spin–orbit coupling Fermi sheets at 295 K, with their orbits in a magnetic field, in our DFT code (6 atoms): 119 s on 16 vCPUs (AMD EPYC).", "r²SCAN Fermi sheets at 295 K, for the sum over their triangles, in our DFT code (6 atoms): 265 s on 16 vCPUs (AMD EPYC).", "PBEsol Fermi sheets at 295 K, for the sum over their triangles, in our DFT code (6 atoms): 249 s on 16 vCPUs (AMD EPYC).", "LAK Fermi sheets at 295 K, for the sum over their triangles, in our DFT code (6 atoms): 328 s on 16 vCPUs (Intel Xeon).", "HSE06 Fermi sheets at 295 K, for the sum over their triangles, in our DFT code (6 atoms): 713 s on 16 vCPUs (Intel Xeon).", "r²SCAN with spin–orbit coupling Fermi sheets at 295 K, for the sum over their triangles, in our DFT code, 2 runs (6 atoms): 299 to 667 s each on 16 vCPUs (AMD EPYC, Intel Xeon)."]}